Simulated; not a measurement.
{"formula": "CaBiRhO6", "space_group": "P-31c", "property": "band gap", "method": {"name": "HSE06, without phonons or spin–orbit coupling", "program": "dft", "known_error": "In our one test on a magnet of a 4d or 5d metal HSE06's gap was about 2 eV wider than the measured one, and in 44 magnetic insulators of 3d metals it missed by 0.7 eV on average."}, "notes": ["Spin–orbit coupling, which is left out, may narrow or close this gap.", "In our tests on 266 insulators with bismuth, it took 0.45 eV off the gap in the median, and up to 1.7.", "HSE06's band edges were sought on its k-mesh, at points where the ground state's bands lie at or near their edges, and where its own levels pointed to a narrower gap. So a place that symmetry doesn't fix is usually taken from those bands, and is only rough.", "HSE06 with spin–orbit coupling isn't set up here for magnets.", "Coordinates of k are in the reciprocal axes of the conventional cell.", "The remaining notes are on the crystal's structure and ground state.", "Without a U, r²SCAN can turn an insulating oxide or halide with moments into a metal.", "The magnetic orders were compared without spin–orbit coupling, which is strong on Rh, and can change which is lowest.", "r²SCAN can give a metal moments that are too large, or that the real one lacks, and can choose the wrong order."], "caution": "Some of these results are doubtful; see the notes after them.", "structure": {"cell": {"a": 5.371, "c": 9.822}, "sites": [["Ca", "2b", 0, 0, 0], ["Bi", "2c", "1/3", "2/3", 0.25], ["Rh", "2d", "2/3", "1/3", 0.25], ["O", "12i", 0.0262, 0.3743, 0.6391]], "relaxed_in": "r²SCAN", "starting_structure": "a calculated one from the Alexandria database"}, "values": {"band_gap_eV": 0.68, "gap_type": "indirect", "valence_top_at": "near k = (0.67, −0.33, 0.4)", "conduction_bottom_at": "Γ", "least_direct_gap_eV": 0.93, "least_direct_gap_at": "near k = (0.16, 0, 0.05)", "band_gap_with_spin_orbit_eV": null}, "ground_state": {"method": "r²SCAN", "program": "dft", "energy_above_hull_meV_per_atom": 73, "band_gap_eV": 0.0, "band_gap_with_spin_orbit_eV": 0.0, "magnetic_order": "antiferromagnetic", "kind_of_order_is_decided_in_this_method": false}, "notes_on_the_results": {"notes": ["HSE06's state is the lower of two that were found with the d or f orbitals filled differently, by 17 meV per atom.", "HSE06 can hold up moments and open a false gap in a compound of a 4d or 5d metal that is really a metal, as many ruthenates and molybdates are.", "The structure was relaxed as a metal's, since r²SCAN leaves it no gap.", "The remaining notes are on the crystal's structure and ground state.", "The magnetic order is undecided, since the lowest states are too close to rank with confidence.", "The Rh ions lie on a symmetry axis and, by a rough count from the net moment, may have their d level partly filled. Uniform strains that split it led to no clearly lower state, but no run started from a Jahn–Teller distortion that alternates from ion to ion. So r²SCAN could have missed a gap that needs such a distortion, or an order of the orbitals or charges."]}, "run_times": {"this_property": ["HSE06 single point with band energies, 6 runs (18 atoms, 75 k-points, spin-polarised): from 2.4 min (bands at 1 k-point) to 5.4 min (bands at 20 k-points) on 16 vCPUs (AMD EPYC), summing to 24 min.", "PBEsol+U single point (18 atoms, 12 k-points, spin-polarised): 18 s on 4 vCPUs (AMD EPYC).", "PBEsol+U search for the lowest filling of the orbitals (18 atoms, 12 k-points, spin-polarised, light settings): 4.2 min on 4 vCPUs (AMD EPYC).", "PBEsol+U single point, 3 runs (18 atoms, 12 k-points, spin-polarised): 17 to 19 s each on 4 vCPUs (AMD EPYC), summing to 53 s.", "Together these used 6.8 vCPU-hours."]}}